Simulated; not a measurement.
{"formula": "CoPtSe4", "space_group": "C2/m", "property": "relaxed structure and formation energy", "method": {"name": "r²SCAN+rVV10", "program": "dft", "known_error": "On layered crystals in our tests, it missed measured formation enthalpies by 0.08 eV per atom and volumes by 1.9% on average. Its competing phases and elements may have used any of our builds. Put on one zero, their energies agreed within 0.13 meV per atom in nine of ten, but about one magnetic run in fifty ended in another state."}, "notes": ["A learned potential took the relaxation's first steps, and DFT finished it. No distortion of lower symmetry was looked for, except any that an order of spins or orbitals brings, so the crystal may be unstable against one.", "The values with spin–orbit coupling rest on a further run, with no atom moved. All the others leave it out.", "The hull is built from a list of measured and predicted phases of these elements, in the same method. Most of those were relaxed by a learned potential and then loosely by DFT, which in a few left the potential's cell as it was.", "In our tests the cohesive energies of 22 transition metals missed by 0.4 eV per atom on average, and a compound carries its elements' errors in proportion.", "The states at the Fermi level are averaged over about 0.1 eV.", "A label such as Se1 counts that element's sites, in the structure's order.", "The formation energy is relative to ferromagnetic fcc Co (lower in r²SCAN+rVV10 than its usual form), fcc Pt and trigonal Se.", "Our list of phases has no other structure of this formula, so none was compared."], "structure": {"cell": {"a": 11.855, "b": 3.623, "c": 6.297, "beta": 121.98}, "sites": [["Co", "2a", 0, 0, 0], ["Pt", "2d", 0, 0.5, 0.5], ["Se", "4i", 0.1257, 0, 0.4428], ["Se", "4i", 0.3777, 0, 0.0315]], "relaxed_in": "r²SCAN+rVV10", "before_relaxation": {"source": "a calculated one from the Alexandria database", "space_group": "C2/m", "cell": {"a": 12.007, "b": 3.673, "c": 6.386, "beta": 121.88}, "sites": [["Co", "2a", 0, 0, 0], ["Pt", "2d", 0, 0.5, 0.5], ["Se", "4i", 0.1238, 0, 0.439], ["Se", "4i", 0.3807, 0, 0.0337]]}}, "values": {"formation_energy_eV_per_atom": -0.376, "energy_above_hull_meV_per_atom": 27, "cohesive_energy_eV_per_atom": 4.03, "band_gap_eV": 0.0, "states_at_fermi_level_per_eV_per_atom": 0.24, "unenhanced_sommerfeld_coefficient_mJ_per_K2_per_mol_of_atoms": 0.56, "density_g_per_cm3": 8.25, "volume_Å3_per_atom": 19.12, "magnetic_order": "none", "formation_energy_with_spin_orbit_eV_per_atom": -0.374, "band_gap_with_spin_orbit_eV": 0.0, "states_at_fermi_level_with_spin_orbit_per_eV_per_atom": 0.25, "dimensions_of_bonding": 2, "is_polar": false, "nearest_neighbours_Å": {"Co–Se": 2.37, "Pt–Se": 2.49}, "neighbours": {"Co": "6 Se (2 at 2.37 and 4 at 2.39 Å) [CoSe₆ octahedron, angles 82 to 98°]", "Pt": "6 Se (4 at 2.49 and 2 at 2.50 Å) [PtSe₆ octahedron, angles 81 to 99°]", "Se1": "1 Co at 2.37 Å and 2 Pt at 2.49 Å", "Se2": "2 Co at 2.39 Å and 1 Pt at 2.50 Å"}, "shortest_distances_of_other_pairs_Å": {"Co–Co": 3.62, "Pt–Pt": 3.62, "Co–Pt": 3.63}, "lowest_mixture_of_other_formulas": [{"formula": "CoSe2", "space_group": "Pnnm", "share_of_atoms": 0.5, "formation_energy_eV_per_atom": -0.363, "structure_is_from": "the Materials Project"}, {"formula": "PtSe2", "space_group": "P-3m1", "share_of_atoms": 0.5, "formation_energy_eV_per_atom": -0.443, "structure_is_from": "the Materials Project"}], "energy_above_that_mixture_meV_per_atom": 27}, "notes_on_the_results": {"notes": ["Through its 6 Se, Co shares edges with 2 Co and 4 Pt. Through its 6 Se, Pt shares edges with 4 Co and 2 Pt.", "The strongest bonds, judged by their lengths, form layers, and the shortest contact between those is Se–Se at 3.20 Å.", "No lower state came from starting with parallel or opposed spins."]}, "run_times": {"relaxation_and_ground_state": ["The learned potential PET-OMat, first guess at the structure, which DFT may not use (6 atoms): 16 s on 4 vCPUs (AMD EPYC).", "r²SCAN+rVV10 single point, 7 runs (6 atoms): from 9 s (80 k-points, spin-polarised) to 19 s (288 k-points, spin-polarised, light settings) on 4 vCPUs (AMD EPYC), summing to 88 s.", "r²SCAN+rVV10 single point, 10 runs (spin-polarised, light settings): from 6 s (6 atoms, 300 k-points) to 28 s (12 atoms, 144 k-points) on 16 vCPUs, summing to 2.4 min.", "r²SCAN+rVV10 relaxation, 2 runs (6 atoms, 6 steps): 13 s (320 k-points) and 22 s (864 k-points) on 16 vCPUs (AMD EPYC).", "r²SCAN+rVV10 single point with band energies (6 atoms, 384 k-points, bands at 482 k-points): 12 s on 16 vCPUs (AMD EPYC).", "r²SCAN+rVV10 single point with density of states (6 atoms, 192 k-points, 1,536-point k-mesh for the density of states): 13 s on 16 vCPUs (AMD EPYC).", "r²SCAN+rVV10+SOC single point with density of states (6 atoms, 192 k-points, 1,536-point k-mesh for the density of states): 40 s on 16 vCPUs (AMD EPYC).", "Together these used 72 vCPU-minutes."]}}